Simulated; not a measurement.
{"formula": "Mg2RuZn6", "space_group": "C2/m", "property": "electric field gradients and quadrupole couplings", "method": {"name": "r²SCAN", "program": "dft", "known_error": "In our tests on 74 crystals, 83 quadrupole couplings of various elements lay typically 10% from the measured ones, and within 25% four times in five, though small ones can be far off."}, "notes": ["The gradients are for atoms at rest. Vzz is the tensor's principal value of largest size. A coupling is the size of eQVzz/h, for the isotope's tabulated quadrupole moment Q (Stone, IAEA, INDC(NDS)-0833, 2021). A site's number counts its element's sites in the structure's order."], "caution": "Some of these results are doubtful; see the notes after them.", "values": {"sites": {"Mg": {"Vzz_1e21_V_per_m2": 1.73, "asymmetry": 0.12, "isotope": "25Mg", "quadrupole_coupling_size_MHz": 8.31, "highest_NQR_line_MHz": 2.48}, "Ru": {"Vzz_1e21_V_per_m2": -3.04, "asymmetry": 0.32, "isotope": "101Ru", "quadrupole_coupling_size_MHz": 33.8, "highest_NQR_line_MHz": 9.96}, "Zn1": {"Vzz_1e21_V_per_m2": -5.86, "asymmetry": 0.24, "Vzz_axis": "at 13° to its shortest bond (to Ru)", "isotope": "67Zn", "quadrupole_coupling_size_MHz": 17.3, "highest_NQR_line_MHz": 5.13}, "Zn2": {"Vzz_1e21_V_per_m2": -6.65, "asymmetry": 0.54, "Vzz_axis": "at 47° to its shortest bond (to Zn)", "isotope": "67Zn", "quadrupole_coupling_size_MHz": 19.6, "highest_NQR_line_MHz": 5.6}}}, "structure": {"cell": {"a": 8.879, "b": 5.122, "c": 6.577, "beta": 103.69}, "sites": [["Mg", "4i", 0.3462, 0, 0.0723], ["Ru", "2a", 0, 0, 0], ["Zn", "4i", 0.1119, 0, 0.6804], ["Zn", "8j", 0.1423, 0.2489, 0.3245]], "relaxed_in": "r²SCAN", "starting_structure": "a calculated one from the Alexandria database"}, "ground_state": {"method": "r²SCAN", "program": "dft", "energy_above_hull_meV_per_atom": 84, "magnetic_order": "none"}, "notes_on_the_results": {"notes": ["At Mg and Ru, a coarser mesh of k-points may change the gradient by up to a quarter, or by 0.04 × 10²¹ V/m² where it is small."]}, "run_times": {"this_property": ["r²SCAN single point with electric field gradients, 2 runs (9 atoms): 17 s (1,280 k-points) and 44 s (2,816 k-points) on 16 vCPUs (AMD EPYC)."]}}